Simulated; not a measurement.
{"material": "amorphous SiO₂/largely crystalline HfO₂ with an oxide layer of 50% Sr and 50% Ti", "family": "dipole layers between amorphous silica and largely crystalline hafnia", "design": {"dopant": "Sr", "codopant": "Ti", "share": 50}, "added_cations_1e14_per_cm2": {"Sr": 3.63, "Ti": 3.63}, "method": "Learned potentials made this structure. NEP89 quenched the two films, and PET-MAD relaxed them, and then, with every mass set to 25 u, melted the middle of the stack at 5000 K, held it at 3200 K for 4.5 ps, cooled it to 1400 K in 9 ps and then to 100 K, and relaxed it. r²SCAN at 500 eV (PAW, Γ point, dipole correction) then relaxed it for up to 12 steps, towards 0.12 eV/Å. Atoms tagged 0 stayed where the potentials put them, and those tagged 2 moved as one body. The undoped stacks' and crystalline oxides' values were calculated beforehand in the DFT code, with the same PAW files. A threshold shift is the vacuum step of a blank, which is the same stack with a layer of HfO₂, less this stack's.", "check_against_measurements": "This method missed its check: for six elements, differences between mean shifts were 0.32 V off, where 0.25 was allowed and predicting no change gives 0.44. That supports a large change's direction, and not its size. The other quantities are unchecked. Measured with Sr alone, in other stacks: the most negative of five caps of unknown dose (Kirsch et al., Applied Physics Letters, 2008), whose shifts were 0.25 to 0.6 V in size (Sivasubramani et al., VLSI Symposium 2007). Measured with Ti alone, in other stacks: about +0.25 V for 1 nm of its oxide (Maeng et al., Applied Physics Letters 96, 082905, 2010).", "limits": "There is no silicon channel, gate metal or fixed charge, and the layer was put at the interface by hand. The potentials have no explicit long-range electrostatics. PET-MAD's energies favour large dipoles more than r²SCAN's do, so it probably exaggerates differences between layers. The slab's free faces can set its gap. The melt's height is fixed by an assumed volume for each oxide, which the added thickness mostly repeats.", "note": "This is one small glass. Its step scatters from glass to glass by 0.6 to 1.2 V, depending on the layer, so only the mean of many is a prediction. A state's shares are as the DFT code divides it among the atoms, and another division would give other shares.", "zero_of_the_shifts": "The blank only adds HfO₂ to HfO₂, which should shift nothing, yet its vacuum step lies 0.26 ± 0.05 V from that of the stack with no layer, for an unknown cause. So the zero of these shifts is unsure by about that much, and those from the blank were mostly more negative than the measured ones.", "threshold_shift_of_all_cells_V": {"mean": -0.597, "standard_error": 0.075, "cells": 128, "mean_from_the_stack_with_no_layer": -0.332}, "r2SCAN": {"vacuum_step_hafnia_less_silica_eV": -1.264, "slab_gap_eV": 3.297, "highest_filled_state_shares": {"Si": 0.0, "O": 0.96, "Hf": 0.04, "Ti": 0.0, "Sr": 0.0}, "lowest_empty_state_shares": {"Si": 0.02, "O": 0.21, "Hf": 0.01, "Ti": 0.76, "Sr": 0.0}, "threshold_shift_V": -0.429, "largest_force_left_eV_per_angstrom": 0.099, "dopants": {"Sr": {"effective_coordination_number": 4.83, "oxygen_bond_angstrom": 2.498, "share_of_its_oxygens_on_Si": 0.4, "share_of_its_oxygens_on_Hf": 0.85}, "Ti": {"effective_coordination_number": 3.81, "oxygen_bond_angstrom": 1.816, "share_of_its_oxygens_on_Si": 0.6, "share_of_its_oxygens_on_Hf": 0.4}}, "Si_O_Si_bridges": 39, "oxygens_on_one_Si": 18, "O_O_bonds": 0}, "structure_from_the_learned_potentials": {"cell_angstrom": [10.5, 10.5, 29.0], "elements": "Si O O O O O Si O O O O O Si Si O Si O O O Si O O O Si O Si Si Si O O Si Si O Si Si Si O O O Si Si O Si O O Si O O O O O Si O Si O O O O Si O Si O Si O O O O O O O O O O O O O O O Hf Hf O O O O O Hf Hf Hf Hf O O O O O O O Hf O Hf Hf O Hf O Hf Hf O O O O O Hf O O O O O O Hf O O O Hf O O Hf Hf O Hf O O Hf O Hf Hf O Hf O O O O O O Hf Hf Ti Ti Sr O O O Ti O Sr O O O O O Ti O Sr O Sr O", "tags": "11011111001111111000010010000111011000100000100000101010101000101110011111122212122121211121221121222221222111211212211212111112221221221112221111111111111111111111", "positions_angstrom": [[9.287, 1.315, 11.397], [6.389, 7.407, 14.224], [5.498, 1.942, 7.766], [5.065, 10.462, 10.401], [7.015, 2.706, 13.177], [3.65, 8.1, 9.945], [2.645, 6.899, 9.409], [3.738, 1.029, 12.445], [8.62, 5.064, 6.667], [3.021, 6.167, 7.973], [7.798, 4.046, 15.715], [1.243, 5.822, 13.091], [5.017, 8.851, 10.427], [6.896, 3.055, 11.592], [3.98, 6.756, 13.109], [10.119, 5.914, 13.132], [8.241, 5.857, 9.254], [2.45, 4.68, 5.764], [6.457, 4.384, 7.995], [3.416, 8.642, 6.228], [3.221, 0.674, 7.406], [9.553, 5.444, 11.672], [1.993, 8.897, 7.024], [6.089, 3.212, 6.944], [7.065, 9.025, 16.329], [8.752, 9.887, 7.289], [2.376, 6.126, 6.458], [6.188, 8.374, 7.778], [5.011, 3.895, 5.941], [3.442, 1.745, 9.824], [5.073, 7.892, 13.392], [4.414, 1.314, 11.043], [9.232, 0.253, 5.989], [8.166, 5.871, 10.887], [6.511, 7.575, 15.884], [0.744, 7.982, 7.55], [3.233, 3.182, 7.759], [9.786, 8.64, 7.461], [1.174, 7.566, 9.093], [7.53, 5.58, 7.782], [8.826, 3.444, 6.568], [0.48, 1.343, 7.607], [0.002, 1.269, 6.047], [3.533, 9.895, 5.197], [2.682, 5.804, 10.616], [3.462, 3.5, 6.16], [7.404, 2.807, 6.096], [4.726, 8.61, 7.161], [8.807, 0.345, 8.608], [3.287, 2.171, 5.253], [7.127, 4.641, 11.3], [3.953, 1.818, 8.308], [4.771, 3.025, 15.463], [2.821, 0.724, 5.8], [5.44, 8.527, 11.965], [9.991, 2.781, 5.64], [5.44, 2.572, 11.113], [9.069, 2.975, 8.11], [4.061, 8.9, 15.934], [6.768, 6.92, 7.36], [9.789, 1.638, 8.667], [0.836, 6.633, 6.62], [3.451, 3.815, 14.914], [7.237, 9.408, 7.115], [7.921, 2.019, 10.861], [10.349, 1.686, 10.191], [4.269, 10.216, 16.764], [3.229, 7.18, 5.546], [1.272, 0.677, 5.286], [3.372, 5.277, 15.571], [0.564, 2.222, 19.625], [6.163, 8.413, 9.385], [2.486, 3.112, 17.796], [8.674, 5.458, 20.209], [8.636, 1.81, 20.152], [10.008, 5.364, 23.754], [1.951, 5.37, 23.793], [7.52, 3.622, 21.985], [1.032, 2.235, 16.694], [0.803, 0.115, 23.374], [9.852, 1.629, 15.472], [10.046, 3.614, 21.796], [1.953, 8.864, 23.793], [6.106, 7.692, 18.904], [4.753, 5.376, 23.735], [10.088, 0.078, 19.477], [3.384, 8.869, 22.258], [9.431, 3.585, 19.506], [9.307, 5.291, 16.509], [8.859, 8.91, 20.162], [4.755, 1.875, 23.736], [6.021, 5.378, 20.242], [10.045, 7.116, 21.797], [4.794, 7.121, 21.776], [10.222, 3.665, 17.387], [9.608, 4.876, 14.315], [8.636, 5.372, 22.281], [1.73, 0.406, 15.426], [8.636, 1.872, 22.28], [0.804, 7.117, 23.375], [7.522, 7.124, 21.985], [6.044, 0.124, 23.368], [4.753, 8.873, 23.732], [8.615, 2.81, 14.408], [0.805, 3.616, 23.375], [2.265, 0.116, 21.975], [4.793, 3.619, 21.78], [0.678, 6.087, 16.387], [2.955, 6.706, 18.221], [3.478, 5.074, 20.128], [6.046, 3.623, 23.368], [7.954, 9.797, 13.91], [3.663, 8.768, 20.137], [7.193, 5.374, 23.798], [3.501, 2.302, 20.164], [2.268, 3.619, 21.978], [10.009, 8.872, 23.752], [8.476, 10.4, 15.975], [1.033, 0.48, 17.849], [1.955, 1.865, 23.793], [9.163, 6.639, 18.089], [6.046, 7.124, 23.365], [5.833, 2.125, 18.549], [0.626, 5.162, 19.618], [4.396, 7.017, 19.642], [5.097, 3.678, 19.694], [0.671, 8.801, 19.067], [3.385, 1.868, 22.261], [7.196, 1.875, 23.803], [7.518, 0.125, 21.986], [1.977, 3.659, 19.602], [7.193, 8.875, 23.799], [3.384, 5.371, 22.26], [10.256, 7.128, 19.67], [2.265, 7.119, 21.973], [8.636, 8.874, 22.279], [7.908, 4.059, 18.199], [5.444, 4.713, 17.909], [3.431, 3.981, 13.251], [4.792, 0.122, 21.779], [10.013, 1.866, 23.749], [10.044, 0.112, 21.794], [7.185, 5.969, 18.734], [6.33, 3.191, 16.871], [2.862, 5.534, 12.427], [1.153, 9.641, 16.481], [3.318, 0.303, 18.915], [7.254, 1.563, 15.699], [7.864, 7.37, 11.475], [8.784, 0.158, 17.981], [2.406, 6.431, 16.578], [4.922, 7.577, 16.333], [1.566, 1.504, 13.264], [10.095, 9.19, 15.87], [9.753, 2.094, 12.742], [4.408, 9.098, 14.317], [7.329, 6.367, 16.531], [2.505, 8.307, 16.02], [8.594, 8.738, 12.615], [9.293, 10.191, 11.631], [6.779, 10.15, 19.348], [2.046, 3.006, 15.123], [5.425, 0.916, 14.241], [9.716, 7.482, 13.395]]}, "structure_after_r2SCAN": {"cell_angstrom": [10.5, 10.5, 29.0], "elements": "Si O O O O O Si O O O O O Si Si O Si O O O Si O O O Si O Si Si Si O O Si Si O Si Si Si O O O Si Si O Si O O Si O O O O O Si O Si O O O O Si O Si O Si O O O O O O O O O O O O O O O Hf Hf O O O O O Hf Hf Hf Hf O O O O O O O Hf O Hf Hf O Hf O Hf Hf O O O O O Hf O O O O O O Hf O O O Hf O O Hf Hf O Hf O O Hf O Hf Hf O Hf O O O O O O Hf Hf Ti Ti Sr O O O Ti O Sr O O O O O Ti O Sr O Sr O", "tags": "11011111001111111000010010000111011000100000100000101010101000101110011111122212122121211121221121222221222111211212211212111112221221221112221111111111111111111111", "positions_angstrom": [[9.175, 1.211, 11.338], [6.242, 7.282, 14.164], [5.498, 1.942, 7.766], [4.968, 10.43, 10.332], [6.891, 2.599, 13.094], [3.63, 8.029, 9.954], [2.607, 6.86, 9.405], [3.618, 0.944, 12.378], [8.62, 5.064, 6.667], [3.021, 6.167, 7.973], [7.627, 3.924, 15.621], [1.15, 5.715, 13.08], [4.976, 8.822, 10.403], [6.802, 2.952, 11.512], [3.862, 6.715, 12.996], [10.026, 5.805, 13.089], [8.243, 5.832, 9.24], [2.45, 4.68, 5.764], [6.457, 4.384, 7.995], [3.416, 8.642, 6.228], [3.221, 0.674, 7.406], [9.493, 5.342, 11.616], [1.993, 8.897, 7.024], [6.089, 3.212, 6.944], [6.882, 8.896, 16.256], [8.752, 9.887, 7.289], [2.376, 6.126, 6.458], [6.188, 8.374, 7.778], [5.011, 3.895, 5.941], [3.34, 1.72, 9.786], [4.961, 7.827, 13.331], [4.303, 1.265, 10.992], [9.232, 0.253, 5.989], [8.102, 5.766, 10.857], [6.337, 7.438, 15.819], [0.744, 7.982, 7.55], [3.233, 3.182, 7.759], [9.786, 8.64, 7.461], [1.155, 7.563, 9.092], [7.53, 5.58, 7.782], [8.826, 3.444, 6.568], [0.48, 1.343, 7.607], [0.002, 1.269, 6.047], [3.533, 9.895, 5.197], [2.584, 5.725, 10.568], [3.462, 3.5, 6.16], [7.404, 2.807, 6.096], [4.726, 8.61, 7.161], [8.807, 0.345, 8.608], [3.287, 2.171, 5.253], [7.067, 4.526, 11.207], [3.953, 1.818, 8.308], [4.599, 2.865, 15.347], [2.821, 0.724, 5.8], [5.385, 8.54, 11.954], [9.991, 2.781, 5.64], [5.333, 2.516, 11.042], [9.069, 2.975, 8.11], [3.885, 8.752, 15.878], [6.768, 6.92, 7.36], [9.789, 1.638, 8.667], [0.836, 6.633, 6.62], [3.296, 3.66, 14.773], [7.237, 9.408, 7.115], [7.8, 1.88, 10.786], [10.296, 1.656, 10.207], [4.056, 10.032, 16.775], [3.229, 7.18, 5.546], [1.272, 0.677, 5.286], [3.197, 5.12, 15.435], [0.365, 2.033, 19.509], [6.151, 8.407, 9.385], [2.286, 2.977, 17.659], [8.462, 5.287, 20.086], [8.425, 1.633, 20.021], [9.768, 5.181, 23.624], [1.711, 5.187, 23.663], [7.279, 3.439, 21.855], [0.876, 2.084, 16.552], [0.563, -0.069, 23.244], [9.686, 1.467, 15.378], [9.805, 3.43, 21.666], [1.712, 8.68, 23.663], [5.893, 7.505, 18.786], [4.512, 5.193, 23.605], [9.859, -0.086, 19.366], [3.143, 8.686, 22.128], [9.223, 3.407, 19.4], [9.136, 5.148, 16.421], [8.634, 8.728, 20.022], [4.514, 1.692, 23.606], [5.804, 5.198, 20.123], [9.805, 6.933, 21.667], [4.554, 6.938, 21.646], [10.05, 3.504, 17.262], [9.459, 4.754, 14.229], [8.396, 5.188, 22.151], [1.586, 0.26, 15.291], [8.395, 1.689, 22.15], [0.563, 6.933, 23.245], [7.281, 6.94, 21.855], [5.804, -0.059, 23.238], [4.512, 8.69, 23.602], [8.468, 2.694, 14.334], [0.564, 3.432, 23.245], [2.025, -0.067, 21.845], [4.552, 3.436, 21.65], [0.501, 5.954, 16.238], [2.718, 6.533, 18.103], [3.259, 4.893, 19.996], [5.805, 3.44, 23.238], [7.787, 9.65, 13.806], [3.441, 8.561, 20.017], [6.952, 5.19, 23.668], [3.278, 2.127, 20.029], [2.027, 3.436, 21.848], [9.768, 8.689, 23.622], [8.311, 10.257, 15.86], [0.811, 0.323, 17.695], [1.714, 1.682, 23.663], [8.991, 6.478, 17.987], [5.805, 6.94, 23.235], [5.653, 1.967, 18.424], [0.41, 4.986, 19.516], [4.184, 6.824, 19.52], [4.882, 3.5, 19.57], [0.497, 8.667, 19.032], [3.144, 1.685, 22.131], [6.955, 1.692, 23.673], [7.277, -0.058, 21.856], [1.759, 3.494, 19.473], [6.952, 8.692, 23.669], [3.143, 5.188, 22.13], [10.063, 6.977, 19.566], [2.024, 6.936, 21.843], [8.395, 8.691, 22.149], [7.717, 3.888, 18.091], [5.25, 4.548, 17.785], [3.356, 3.879, 13.12], [4.552, -0.061, 21.649], [9.772, 1.682, 23.619], [9.803, -0.071, 21.664], [6.986, 5.797, 18.63], [6.157, 3.042, 16.77], [2.76, 5.446, 12.369], [0.982, 9.497, 16.332], [3.008, 0.087, 18.887], [7.1, 1.429, 15.585], [7.737, 7.236, 11.47], [8.579, -0.008, 17.853], [2.222, 6.276, 16.442], [4.745, 7.425, 16.253], [1.392, 1.258, 13.126], [9.922, 9.057, 15.717], [9.603, 1.992, 12.69], [4.272, 9.004, 14.277], [7.148, 6.225, 16.451], [2.334, 8.157, 15.887], [8.502, 8.616, 12.541], [9.224, 10.088, 11.571], [6.538, 9.936, 19.124], [1.895, 2.835, 14.942], [5.294, 0.787, 14.136], [9.632, 7.379, 13.335]]}, "run_times": ["melt and quench of 2 cells with the learned potential PET-MAD, 64 runs (164 atoms): 2,207 to 5,026 s each on 4 vCPUs (AMD EPYC, Intel Xeon).", "r²SCAN relaxation, 128 runs (164 atoms): 118 to 1,129 s each on 16 vCPUs (AMD EPYC, Intel Xeon).", "HSE06 single point, 4 runs (164 atoms): 443 to 894 s each on 16 vCPUs (AMD EPYC, Intel Xeon)."]}